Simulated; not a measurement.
{"formula": "K5CuAs2", "space_group": "P6_3/mmc", "property": "electric field gradients and quadrupole couplings", "method": {"name": "r²SCAN+rVV10", "program": "dft", "known_error": "In our tests on 74 crystals, 83 quadrupole couplings of various elements lay typically 10% from the measured ones, and within 25% four times in five, though small ones can be far off."}, "notes": ["The gradients are for atoms at rest. Vzz is the tensor's principal value of largest size. A coupling is the size of eQVzz/h, for the isotope's tabulated quadrupole moment Q (Stone, IAEA, INDC(NDS)-0833, 2021). A site's number counts its element's sites in the structure's order."], "caution": "The crystal's structure or ground state is in some doubt; see the notes after the results.", "values": {"sites": {"K1": {"Vzz_1e21_V_per_m2": 1.39, "asymmetry": 0.0, "isotope": "39K", "quadrupole_coupling_size_MHz": 2.03, "highest_NQR_line_MHz": 1.01}, "K2": {"Vzz_1e21_V_per_m2": 4.51, "asymmetry": 0.0, "isotope": "39K", "quadrupole_coupling_size_MHz": 6.58, "highest_NQR_line_MHz": 3.29}, "K3": {"Vzz_1e21_V_per_m2": -0.69, "asymmetry": 0.0, "isotope": "39K", "quadrupole_coupling_size_MHz": 1.01, "highest_NQR_line_MHz": 0.507}, "Cu": {"Vzz_1e21_V_per_m2": -9.01, "asymmetry": 0.0, "Vzz_axis": "along c (towards a neighbouring As)", "isotope": "63Cu", "quadrupole_coupling_size_MHz": 47.9, "highest_NQR_line_MHz": 24.0}, "As": {"Vzz_1e21_V_per_m2": 0.37, "asymmetry": 0.0, "isotope": "75As", "quadrupole_coupling_size_MHz": 2.77, "highest_NQR_line_MHz": 1.38}}}, "structure": {"cell": {"a": 5.686, "c": 18.625}, "sites": [["K", "2c", "1/3", "2/3", 0.25], ["K", "4e", 0, 0, 0.1472], ["K", "4f", "1/3", "2/3", 0.05], ["Cu", "2d", "1/3", "2/3", 0.75], ["As", "4f", "1/3", "2/3", 0.6266]], "relaxed_in": "r²SCAN+rVV10", "starting_structure": "a calculated one from the Materials Project"}, "ground_state": {"method": "r²SCAN+rVV10", "program": "dft", "energy_above_hull_meV_per_atom": 0, "magnetic_order": "none"}, "notes_on_the_results": {"notes": ["By Löwdin's projections, Cu's d orbitals hold 9.80 electrons, and dxy + dx²−y² − (dxz + dyz)/2 − dz² is +0.15, with z along the axis of Vzz. These counts move charge from anions to cations, so they compare only between sites with like neighbours, and to about 0.03 electron. A positive imbalance makes Vzz more positive, but uneven p orbitals, which aren't counted, often outweigh it.", "The remaining notes are on the crystal's structure and ground state.", "At its size, the gap in r²SCAN+rVV10 is typically 20 to 40% too narrow, by our tests, and can be under half the real one."]}, "run_times": {"this_property": ["r²SCAN+rVV10 single point with electric field gradients (16 atoms, 98 k-points): 27 s on 4 vCPUs (AMD EPYC).", "r²SCAN+rVV10 single point (16 atoms, 98 k-points): 42 s on 4 vCPUs (AMD EPYC).", "Together these used 4.6 vCPU-minutes."]}}